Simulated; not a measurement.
{"formula": "Mg3Bi2", "space_group": "P-3m1", "property": "the elastic constants, and the bulk, shear and Young's moduli", "method": {"name": "small strains, starting from the crystal as relaxed in RPBE", "program": "our DFT code", "run_in": "RPBE", "as_run": ["Our DFT code strained the relaxed crystal, in RPBE."], "in_general": "The cell is strained slightly along each independent direction, its atoms are relaxed, and the elastic constants are read from the stresses, in the ground state's own method and magnetic order. The moduli are Hill's means for a dense polycrystal at 0 K. They say how a perfect crystal gives at first, and nothing of when it yields or breaks. Our DFT code, VASP or ABINIT gives the forces and stresses, and our own scripts fit the constants to them. Outside our DFT code they also relax the atoms, and they correct VASP's stress for its cutoff."}, "notes": ["Our DFT code strained the relaxed crystal, in RPBE."], "structure": {"cell": {"a": 4.763, "c": 7.514}, "sites": [["Mg", "1a", 0, 0, 0], ["Mg", "2d", "1/3", "2/3", 0.3723], ["Bi", "2d", "1/3", "2/3", 0.7792]], "relaxed_in": "RPBE", "starting_structure": "a calculated one from the Materials Project"}, "values": {"bulk_modulus_in_GPa": 34, "shear_modulus_in_GPa": 13, "Young's_modulus_in_GPa": 35}, "notes_on_the_results": {"notes": ["Elastic constants in GPa (atoms relaxed under strains of about 2%, x along a and y in the plane of a and b): C₁₁ = 56.2, C₁₂ = 29.2, C₁₃ = 18.2, C₃₃ = 62.1, C₄₄ = 11.1, C₁₄ = −4.4.", "A polycrystal, by Hill's mean: bulk modulus 34.0 GPa, shear modulus 13.1 GPa, Young's modulus 34.9 GPa, Poisson's ratio 0.33."]}, "run_times": {"this_calculation": ["Our DFT code, RPBE relaxation in a fixed cell for the elastic constants, 4 runs (5 atoms, 1,764 k-points, 4 steps): 21 to 33 s each on 16 vCPUs, summing to 1.8 min."]}}